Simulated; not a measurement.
{"formula": "Y3Ni", "space_group": "Pnma", "property": "electric field gradients and quadrupole couplings", "method": {"name": "r²SCAN", "program": "our DFT code", "known_error": "In our tests on 74 crystals, none a known magnet or with a U, 83 quadrupole couplings lay typically 10% from the measured ones, but small ones can be far off, and in four salts with nearly degenerate d orbitals Fe's Mössbauer splittings were mostly 1.6 to 3 times too large."}, "notes": ["The gradients are for atoms at rest. Vzz is the tensor's principal value of largest size. A coupling is the size of eQVzz/h, for the isotope's tabulated quadrupole moment Q (Stone, IAEA, INDC(NDS)-0833, 2021). A site's number counts its element's sites in the structure's order.", "The gradient at Ni is less sure than the known error says. In our repeats of gradients over 0.3 × 10²¹ V/m² that passed our other checks, our DFT code's and VASP's sizes differed by over a quarter at 17 of 48 sites of Ni and 12 of 44 of Ir, against 4% of all others.", "The gradients are those of the magnetic state, whose order, uneven filling of the orbitals or slight distortion can give a site a gradient or an asymmetry that the structure's symmetry forbids. Where it makes a site's atoms differ, the largest is given. An NQR line leaves out the hyperfine field of that order, which would split it."], "caution": "Some of these results are doubtful; see the notes after them.", "structure": {"cell": {"a": 6.873, "b": 9.8, "c": 6.333}, "sites": [["Y", "4c", 0.0378, 0.25, 0.1462], ["Y", "8d", 0.1702, 0.0686, 0.6804], ["Ni", "4c", 0.3839, 0.25, 0.9436]], "relaxed_in": "r²SCAN", "starting_structure": "a calculated one from the Materials Project"}, "values": {"sites": {"Y1": {"Vzz_1e21_V_per_m2": -3.16, "asymmetry": 0.6}, "Y2": {"Vzz_1e21_V_per_m2": 3.32, "asymmetry": 0.77}, "Ni": {"Vzz_1e21_V_per_m2": 7.02, "asymmetry": 0.55, "Vzz_axis": "along a", "isotope": "61Ni", "quadrupole_coupling_size_MHz": 27.5, "highest_NQR_line_MHz": 14.4}}}, "ground_state": {"method": "r²SCAN", "program": "our DFT code", "energy_above_hull_meV_per_atom": 0, "magnetic_order": "ferromagnetic"}, "notes_on_the_results": {"notes": ["By Löwdin's projections, Ni's d orbitals hold 8.88 electrons, and dxy + dx²−y² − (dxz + dyz)/2 − dz² is +0.03, with z along the axis of Vzz. These counts move charge from anions to cations, so they compare only between sites with like neighbours, and to about 0.03 electron. A positive imbalance makes Vzz more positive, but uneven p orbitals, which aren't counted, often outweigh it.", "At Y1 and Y2, a coarser mesh of k-points may change the gradient by up to a quarter, or by 0.04 × 10²¹ V/m² where it is small.", "The remaining notes are on the crystal's structure and ground state.", "DFT often gives a metal weak moments that the real one lacks, so this one's may not be real."]}, "run_times": {"this_property": ["Our DFT code, r²SCAN single point with electric field gradients, 2 runs (16 atoms, spin-polarised): 55 s (216 k-points) and 2.1 min (448 k-points) on 16 vCPUs (AMD EPYC).", "Our DFT code, r²SCAN single point (16 atoms, 216 k-points, spin-polarised): 2.0 min on 16 vCPUs (Intel Xeon).", "Together these used 81 vCPU-minutes."]}}